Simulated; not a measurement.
{"formula": "C18H15N5O", "space_group": "P-1", "property": "orbital make-up of the electronic states", "method": {"name": "r²SCAN+rVV10, with Löwdin's projections of the states", "program": "our DFT code", "known_error": "In our tests on 61 crystals, our DFT code and VASP agreed within 0.05 eV on a centre and 1 point on a share nine times in ten, but another choice of orbitals often changes a share by 10 to 60% of itself, and typically moves a centre by 0.1 eV, or by 0.3 for an early metal's d and 0.7 for a metal's p."}, "notes": ["Our DFT code projects the states on free atoms' orbitals, made orthogonal by Löwdin's method, and our own script averages over energy, so counts and shares are approximate.", "A shell's centre is the mean energy of the middle 80% of its filled states, over all its element's atoms, and its marks are the means around their 10% and 90% points. Its count includes its share of the bonds, so a formally empty shell has one too.", "Energies are from the valence-band top, and states are counted down to −12 eV. A shell may have gaps between its marks, so its centre is a mean and needn't be a level. Weight in a distant band can pull a mark far out, and the centre too.", "The shares of the highest filled and the lowest empty state are means over any states that are degenerate with them. Those within 0.3 eV can differ, since a flatter band nearby can outweigh that state.", "The rest of the states lies in shells that aren't named, such as most elements' outer s, or in no orbital, as between the atoms.", "The remaining notes are on the crystal's structure and ground state.", "In a crystal of molecules, the gap in r²SCAN+rVV10 was typically 35 to 45% narrower than by G₀W₀ in our tests."], "caution": "Some of these results are doubtful; see the notes after them.", "values": {"filled_shells": {"C 2p": {"electrons_per_atom": 2.7, "centre_eV": -5.24, "lower_mark_eV": -10.1, "upper_mark_eV": -1.3}, "H 1s": {"electrons_per_atom": 0.6, "centre_eV": -6.32, "lower_mark_eV": -10.4, "upper_mark_eV": -3.3}, "O 2p": {"electrons_per_atom": 5.1, "centre_eV": -3.68, "lower_mark_eV": -7.5, "upper_mark_eV": -1.4}, "N 2p": {"electrons_per_atom": 3.6, "centre_eV": -4.25, "lower_mark_eV": -9.9, "upper_mark_eV": -1.1}}, "shares_within_0.3_eV_of_the_valence_band_top_percent": {"C 2p": 82, "N 2p": 17, "the rest": 1}, "shares_within_0.3_eV_of_the_conduction_band_bottom_percent": {"C 2p": 67, "N 2p": 29, "the rest": 4}, "shares_of_the_highest_filled_state_percent": {"C 2p": 82, "N 2p": 17, "the rest": 1}, "shares_of_the_lowest_empty_state_percent": {"C 2p": 67, "N 2p": 28, "the rest": 5}}, "structure": {"cell": {"a": 7.566, "b": 9.452, "c": 11.349, "alpha": 105.14, "beta": 103.2, "gamma": 100.52}, "sites": [["C", "2i", 0.025, 0.3108, 0.3471], ["C", "2i", 0.0919, 0.4674, 0.3929], ["C", "2i", 0.1061, 0.5047, 0.7793], ["C", "2i", 0.1148, 0.7561, 0.7693], ["C", "2i", 0.1403, 0.8802, 0.1979], ["C", "2i", 0.1346, 0.8884, 0.0773], ["C", "2i", 0.181, 0.6596, 0.8336], ["C", "2i", 0.1977, 0.919, 0.8186], ["C", "2i", 0.2636, 0.0058, 0.0643], ["C", "2i", 0.2721, 0.023, 0.9417], ["C", "2i", 0.3331, 0.1421, 0.8119], ["C", "2i", 0.3831, 0.0935, 0.2933], ["C", "2i", 0.357, 0.2469, 0.6333], ["C", "2i", 0.3866, 0.1122, 0.1769], ["C", "2i", 0.405, 0.4892, 0.199], ["C", "2i", 0.4072, 0.2602, 0.7629], ["C", "2i", 0.4299, 0.3687, 0.5965], ["C", "2i", 0.4675, 0.6044, 0.1524], ["H", "2i", 0.0419, 0.7901, 0.2103], ["H", "2i", 0.0291, 0.8055, 0.9951], ["H", "2i", 0.0803, 0.2415, 0.4011], ["H", "2i", 0.123, 0.7559, 0.4329], ["H", "2i", 0.1587, 0.4282, 0.8266], ["H", "2i", 0.2013, 0.522, 0.4829], ["H", "2i", 0.2293, 0.9141, 0.4318], ["H", "2i", 0.211, 0.9491, 0.6405], ["H", "2i", 0.2937, 0.7055, 0.9224], ["H", "2i", 0.2603, 0.1454, 0.5624], ["H", "2i", 0.3119, 0.3821, 0.1335], ["H", "2i", 0.3947, 0.3617, 0.4965], ["H", "2i", 0.4239, 0.5894, 0.0513], ["H", "2i", 0.4836, 0.1716, 0.3809], ["H", "2i", 0.4859, 0.2076, 0.1732], ["O", "2i", 0.1843, 0.8613, 0.4884], ["N", "2i", 0.0279, 0.5597, 0.3325], ["N", "2i", 0.2629, 0.9791, 0.3051], ["N", "2i", 0.2338, 0.9987, 0.7385], ["N", "2i", 0.3559, 0.1603, 0.935], ["N", "2i", 0.4559, 0.4997, 0.3225]], "relaxed_in": "r²SCAN+rVV10", "starting_structure": "a measured one from the Crystallography Open Database"}, "ground_state": {"method": "r²SCAN+rVV10", "program": "our DFT code", "energy_above_hull_meV_per_atom": 200, "magnetic_order": "none"}, "notes_on_the_results": {"notes": ["What a shell has below the lowest energy that is counted, as in the 2s bands of N, O and F, is left out, so its count can be short. That limit may run through a band here, so the marks and centres of C 2p and H 1s may depend on it.", "The remaining notes are on the crystal's structure and ground state.", "Its volume ends 8% smaller and its cell's a ends 7% shorter than in the measured structure from which it began. The calculation leaves out thermal and zero-point expansion."]}, "run_times": {"this_property": ["Our DFT code, r²SCAN+rVV10 single point with density of states (78 atoms, 36 k-points, 336-point k-mesh for the density of states): 3.6 min on 16 vCPUs (Intel Xeon)."]}}